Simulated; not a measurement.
{"formula": "MoIr3", "space_group": "P6_3/mmc", "property": "Bader charges", "method": {"name": "r²SCAN, with Bader's analysis of the density", "program": "our DFT code", "known_error": "In our tests on over 100 crystals, our DFT code's and VASP's mean charges of an element differed by 0.01 e in the median, and by about 0.3 e at most, in perchlorates, where our DFT code's match a calculation with all the electrons."}, "notes": ["A Bader charge is not an oxidation state: in a salt it's usually smaller, and in an alloy it also counts how the atoms share the space.", "Our own script averages the atoms' charges, and gives any maximum of the density on a bond between two like atoms of a non-metal or metalloid to those atoms.", "Electrons between the atoms, as in an electride, count as an atom's unless the density has a maximum there.", "The values leave out spin–orbit coupling."], "structure": {"cell": {"a": 5.502, "c": 4.387}, "sites": [["Mo", "2c", "1/3", "2/3", 0.25], ["Ir", "6h", 0.8336, 0.6672, 0.25]], "relaxed_in": "r²SCAN", "starting_structure": "a measured one from the Crystallography Open Database"}, "values": {"mean_charges_e": {"Mo": 1.21, "Ir": -0.4}, "mean_basin_volumes_Å3": {"Mo": 11.6, "Ir": 15.3}}, "ground_state": {"method": "r²SCAN", "program": "our DFT code", "energy_above_hull_meV_per_atom": 0, "magnetic_order": "none"}, "run_times": {"this_property": ["Our DFT code, r²SCAN single point with Bader charges (8 atoms, 891 k-points): 19 s on 4 vCPUs (Intel Xeon)."]}}